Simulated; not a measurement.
{"material": "amorphous SiO₂/largely crystalline HfO₂ with an oxide layer of C, at 10.9×10¹⁴ cations/cm²", "family": "thinner and thicker dipole layers between amorphous silica and largely crystalline hafnia", "design": {"dopant": "C", "codopant": null, "share": 50, "cations": 12}, "added_cations_1e14_per_cm2": {"C": 10.88}, "method": "Learned potentials made this structure. NEP89 quenched the two films, and PET-MAD relaxed them, and then, with every mass set to 25 u, melted the middle of the stack at 5000 K, held it at 3200 K for 4.5 ps, cooled it to 1400 K in 9 ps and then to 100 K, and relaxed it. r²SCAN at 500 eV (PAW, Γ point, dipole correction) then relaxed it for up to 12 steps, towards 0.12 eV/Å. Atoms tagged 0 stayed where the potentials put them, and those tagged 2 moved as one body. The undoped stacks' and crystalline oxides' values were calculated beforehand in the DFT code, with the same PAW files. A threshold shift is the vacuum step of a blank, which is the same stack with a layer of HfO₂, less this stack's. In trials with C alone, at eight cations a cell, no chain of bonds joined the silica to the hafnia in 12 of 16 cells. The shift of such a cell is that of two separate faces with the oxide between them, and not of a bonded gate stack. About half of the carbon was free CO₂. The blank's layer has as many cations as this one. What HSE06 adds to the blank is taken from a blank with eight. No cell was tested for whether bonds still join the silica to the hafnia.", "check_against_measurements": "At this dose the method failed its check. With La, Al and Y, mean shifts from the blank were 0.37 V off, where predicting no shift gives 0.29, though the three came out in the measured order. From the stack with no layer, which wasn't the check's zero, they were 0.20 V off. The measured values were interpolated or scaled from other doses, and the other elements and quantities are unchecked at this one. No measured shift was compared for C.", "limits": "There is no silicon channel, gate metal or fixed charge, and the layer was put at the interface by hand. The potentials have no explicit long-range electrostatics. PET-MAD's energies favour large dipoles more than r²SCAN's do, so it probably exaggerates differences between layers. The slab's free faces can set its gap. The melt's height is fixed by an assumed volume for each oxide, which the added thickness mostly repeats.", "note": "This is one small glass. Its step scatters from glass to glass by 0.6 to 1.2 V, depending on the layer, so only the mean of many is a prediction. A state's shares are as the DFT code divides it among the atoms, and another division would give other shares.", "zero_of_the_shifts": "The blank only adds HfO₂ to HfO₂, which should shift nothing, yet its vacuum step lies 0.41 ± 0.05 V from that of the stack with no layer, for an unknown cause. So the zero of these shifts is unsure by about that much, and those from the blank were mostly more negative than the measured ones.", "r2SCAN": {"vacuum_step_hafnia_less_silica_eV": 0.697, "slab_gap_eV": 3.622, "highest_filled_state_shares": {"O": 0.95, "Si": 0.0, "Hf": 0.05, "C": 0.0}, "lowest_empty_state_shares": {"O": 0.73, "Si": 0.26, "Hf": 0.0, "C": 0.01}, "threshold_shift_V": -2.135, "largest_force_left_eV_per_angstrom": 0.646, "dopants": {"C": {"effective_coordination_number": 2.13, "oxygen_bond_angstrom": 1.179, "share_of_its_oxygens_on_Si": 0.08, "share_of_its_oxygens_on_Hf": 0.23}}, "Si_O_Si_bridges": 47, "oxygens_on_one_Si": 2, "O_O_bonds": 0}, "structure_from_the_learned_potentials": {"cell_angstrom": [10.5, 10.5, 32.0], "elements": "O Si Si O O Si Si O O Si O O O O O O Si Si O O O O O Si O O O O O Si O O Si Si Si O O O O O Si O Si O O Si O Si O O O O O O Si Si Si O Si O Si O O O O O Si Si Si O O O O O Hf O O O O O Hf O Hf O Hf O O O O Hf O O O O O Hf O Hf Hf O Hf O O Hf Hf O O O O Hf O O Hf O O Hf Hf O Hf Hf O Hf Hf O O O Hf O O O O Hf O Hf O O Hf Hf O O O O O O O O O C C C C O C O C O O C O O O O O O O O C O C C O O C O O O O C O O", "tags": "100010010110110111110011000011111010011100101100100110011100101100100111222212212121221211222221122221211212112212211212111111212112211222111111111111111111111111111111111111111111", "positions_angstrom": [[1.238, 3.683, 10.608], [0.858, 0.258, 6.454], [0.683, 7.931, 6.106], [0.767, 7.976, 7.736], [6.028, 3.368, 14.168], [5.648, 7.048, 6.361], [1.409, 3.101, 6.519], [4.332, 6.039, 12.216], [6.904, 7.275, 5.309], [3.027, 1.412, 11.71], [0.228, 9.33, 11.969], [8.52, 2.298, 7.982], [4.493, 2.108, 11.807], [5.626, 10.424, 11.681], [2.857, 6.079, 7.826], [2.729, 10.373, 12.105], [2.713, 6.266, 12.01], [5.923, 1.48, 11.489], [8.932, 7.581, 11.035], [1.942, 8.908, 10.036], [10.346, 3.455, 6.261], [1.143, 9.414, 5.572], [2.176, 2.38, 12.684], [9.456, 9.096, 10.998], [4.306, 6.373, 5.705], [8.108, 4.556, 6.76], [7.948, 8.412, 7.393], [8.141, 2.042, 5.509], [8.088, 9.872, 11.385], [7.695, 2.633, 9.367], [9.419, 5.165, 11.334], [2.365, 6.17, 10.423], [5.498, 6.519, 11.184], [8.178, 8.204, 5.772], [6.587, 9.349, 11.0], [1.36, 10.481, 7.977], [1.685, 6.778, 5.578], [2.659, 1.603, 10.132], [6.428, 9.321, 9.396], [2.31, 7.773, 12.446], [8.206, 0.493, 6.062], [6.148, 6.028, 7.509], [9.047, 3.717, 11.913], [6.993, 0.261, 7.157], [1.901, 5.079, 12.768], [1.818, 9.104, 11.658], [1.627, 2.932, 8.106], [8.802, 3.104, 6.585], [9.946, 9.471, 9.501], [5.395, 8.51, 7.09], [6.852, 3.969, 9.011], [8.727, 2.801, 10.616], [4.814, 6.428, 9.709], [9.749, 0.4, 6.576], [2.838, 5.842, 6.232], [2.29, 3.063, 9.541], [8.392, 6.153, 10.612], [6.908, 5.729, 11.152], [6.639, 9.308, 7.826], [1.596, 1.596, 5.886], [1.309, 3.661, 12.233], [2.412, 4.269, 5.946], [5.993, 7.992, 11.597], [6.548, 1.66, 9.993], [9.667, 7.594, 5.583], [8.064, 9.692, 5.067], [3.42, 5.699, 9.289], [0.899, 9.18, 8.827], [7.376, 5.182, 8.077], [8.401, 6.036, 8.995], [10.33, 3.288, 12.779], [3.56, 4.076, 9.403], [4.585, 6.515, 25.121], [4.255, 8.265, 26.932], [3.106, 10.015, 26.506], [7.064, 4.765, 26.886], [8.887, 6.536, 21.306], [9.508, 8.268, 26.929], [7.106, 10.019, 24.926], [4.387, 7.369, 15.104], [0.442, 1.266, 25.4], [5.996, 10.117, 21.314], [5.699, 4.765, 25.408], [8.526, 4.769, 23.092], [3.109, 3.015, 26.504], [1.811, 4.771, 26.882], [3.229, 4.719, 23.043], [7.112, 6.509, 24.924], [3.512, 2.99, 21.21], [7.386, 10.025, 22.767], [4.582, 3.015, 25.113], [4.581, 10.018, 25.122], [9.833, 6.519, 25.116], [1.81, 1.266, 26.872], [9.507, 4.771, 26.933], [2.096, 10.057, 22.774], [3.219, 8.361, 23.024], [8.362, 6.516, 26.509], [5.697, 1.268, 25.411], [9.505, 1.261, 26.928], [8.36, 3.016, 26.514], [3.249, 1.277, 23.068], [1.857, 3.019, 24.92], [2.114, 3.012, 22.787], [4.702, 4.629, 21.605], [7.112, 3.016, 24.928], [0.952, 5.806, 17.593], [9.833, 3.02, 25.124], [0.715, 4.764, 23.268], [9.953, 1.287, 21.62], [9.827, 10.016, 25.111], [7.066, 8.265, 26.878], [4.725, 1.291, 21.646], [1.857, 10.013, 24.919], [1.861, 6.515, 24.92], [10.004, 4.764, 21.648], [7.458, 6.502, 22.817], [4.251, 1.27, 26.932], [4.654, 8.462, 21.53], [3.109, 6.514, 26.507], [0.712, 8.294, 23.269], [7.389, 3.02, 22.792], [2.22, 6.536, 22.796], [6.376, 5.99, 21.082], [0.865, 6.536, 21.325], [6.428, 6.387, 14.604], [0.448, 4.77, 25.405], [2.701, 2.514, 18.264], [1.814, 8.268, 26.876], [6.005, 2.954, 21.338], [8.513, 8.274, 23.08], [8.36, 10.015, 26.508], [7.063, 1.27, 26.887], [10.001, 8.282, 21.652], [5.973, 8.173, 23.099], [4.253, 4.761, 26.927], [0.446, 8.269, 25.401], [5.695, 8.267, 25.408], [5.136, 5.438, 19.392], [5.969, 1.265, 23.288], [5.964, 4.781, 23.25], [8.795, 10.01, 21.249], [3.503, 10.101, 21.19], [4.539, 1.416, 19.15], [5.657, 7.628, 19.764], [1.939, 1.503, 15.519], [0.748, 10.036, 21.283], [7.497, 3.942, 16.958], [5.406, 6.87, 14.852], [0.352, 5.28, 18.418], [6.864, 3.141, 13.359], [7.917, 8.466, 17.84], [10.142, 0.805, 18.205], [10.132, 0.168, 17.249], [5.765, 10.265, 15.081], [9.817, 0.352, 14.056], [10.232, 4.738, 19.245], [2.605, 2.45, 15.429], [8.323, 4.738, 16.767], [10.138, 1.447, 19.177], [2.875, 7.997, 19.052], [8.832, 2.046, 15.291], [6.695, 3.14, 17.184], [9.803, 8.22, 19.162], [7.862, 3.953, 13.036], [3.25, 3.409, 15.369], [8.843, 8.341, 18.505], [8.496, 1.264, 23.051], [9.331, 1.199, 14.67], [2.768, 8.85, 18.274], [0.755, 3.009, 21.327], [2.644, 9.71, 17.508], [3.619, 1.978, 18.705], [4.802, 0.401, 15.167], [3.826, 6.539, 21.462], [0.691, 1.262, 23.254], [8.805, 3.043, 21.278], [5.722, 6.377, 19.97], [6.966, 1.979, 12.643], [6.73, 9.625, 15.0]]}, "structure_after_r2SCAN": {"cell_angstrom": [10.5, 10.5, 32.0], "elements": "O Si Si O O Si Si O O Si O O O O O O Si Si O O O O O Si O O O O O Si O O Si Si Si O O O O O Si O Si O O Si O Si O O O O O O Si Si Si O Si O Si O O O O O Si Si Si O O O O O Hf O O O O O Hf O Hf O Hf O O O O Hf O O O O O Hf O Hf Hf O Hf O O Hf Hf O O O O Hf O O Hf O O Hf Hf O Hf Hf O Hf Hf O O O Hf O O O O Hf O Hf O O Hf Hf O O O O O O O O O C C C C O C O C O O C O O O O O O O O C O C C O O C O O O O C O O", "tags": "100010010110110111110011000011111010011100101100100110011100101100100111222212212121221211222221122221211212112212211212111111212112211222111111111111111111111111111111111111111111", "positions_angstrom": [[1.254, 3.676, 10.619], [0.858, 0.258, 6.454], [0.683, 7.931, 6.106], [0.767, 7.976, 7.736], [6.122, 3.285, 14.28], [5.648, 7.048, 6.361], [1.409, 3.101, 6.519], [4.336, 6.055, 12.221], [6.904, 7.275, 5.309], [3.048, 1.415, 11.716], [0.234, 9.363, 11.977], [8.52, 2.298, 7.982], [4.511, 2.122, 11.815], [5.628, 10.426, 11.671], [2.857, 6.079, 7.826], [2.75, 10.371, 12.096], [2.717, 6.271, 12.014], [5.936, 1.481, 11.495], [8.954, 7.584, 11.03], [1.938, 8.906, 10.04], [10.346, 3.455, 6.261], [1.143, 9.414, 5.572], [2.187, 2.368, 12.691], [9.466, 9.104, 11.004], [4.306, 6.373, 5.705], [8.108, 4.556, 6.76], [7.948, 8.412, 7.393], [8.141, 2.042, 5.509], [8.095, 9.87, 11.387], [7.704, 2.641, 9.374], [9.416, 5.171, 11.358], [2.375, 6.172, 10.425], [5.504, 6.519, 11.187], [8.178, 8.204, 5.772], [6.595, 9.354, 11.0], [1.36, 10.481, 7.977], [1.685, 6.778, 5.578], [2.686, 1.608, 10.135], [6.442, 9.325, 9.396], [2.302, 7.777, 12.444], [8.206, 0.493, 6.062], [6.148, 6.028, 7.509], [9.062, 3.718, 11.932], [6.993, 0.261, 7.157], [1.915, 5.078, 12.766], [1.82, 9.114, 11.661], [1.627, 2.932, 8.106], [8.802, 3.104, 6.585], [9.949, 9.479, 9.505], [5.395, 8.51, 7.09], [6.852, 3.969, 9.011], [8.738, 2.822, 10.619], [4.821, 6.418, 9.711], [9.749, 0.4, 6.576], [2.838, 5.842, 6.232], [2.295, 3.06, 9.541], [8.396, 6.158, 10.625], [6.913, 5.728, 11.167], [6.639, 9.308, 7.826], [1.596, 1.596, 5.886], [1.329, 3.654, 12.249], [2.412, 4.269, 5.946], [5.999, 7.994, 11.581], [6.566, 1.664, 10.003], [9.667, 7.594, 5.583], [8.064, 9.692, 5.067], [3.424, 5.699, 9.29], [0.899, 9.18, 8.827], [7.376, 5.182, 8.077], [8.395, 6.03, 9.006], [10.347, 3.29, 12.788], [3.564, 4.077, 9.399], [4.61, 5.707, 25.251], [4.28, 7.457, 27.062], [3.131, 9.207, 26.636], [7.089, 3.957, 27.016], [8.858, 5.724, 21.418], [9.533, 7.46, 27.059], [7.132, 9.211, 25.056], [4.648, 7.663, 15.209], [0.468, 0.458, 25.529], [6.001, 9.288, 21.451], [5.724, 3.957, 25.537], [8.536, 3.967, 23.221], [3.134, 2.207, 26.633], [1.837, 3.963, 27.012], [3.244, 3.902, 23.174], [7.137, 5.701, 25.054], [3.52, 2.179, 21.33], [7.399, 9.213, 22.9], [4.608, 2.207, 25.243], [4.606, 9.21, 25.251], [9.859, 5.711, 25.246], [1.835, 0.458, 27.002], [9.532, 3.963, 27.062], [2.104, 9.244, 22.901], [3.237, 7.548, 23.163], [8.388, 5.708, 26.639], [5.722, 0.46, 25.541], [9.53, 0.453, 27.057], [8.386, 2.208, 26.644], [3.267, 0.464, 23.194], [1.882, 2.211, 25.05], [2.12, 2.196, 22.91], [4.695, 3.827, 21.74], [7.138, 2.208, 25.058], [1.013, 5.002, 17.75], [9.858, 2.212, 25.254], [0.737, 3.955, 23.39], [9.954, 0.475, 21.759], [9.852, 9.208, 25.241], [7.091, 7.457, 27.008], [4.736, 0.475, 21.784], [1.882, 9.205, 25.049], [1.886, 5.707, 25.049], [9.998, 3.954, 21.791], [7.45, 5.697, 22.939], [4.277, 0.462, 27.062], [4.66, 7.636, 21.687], [3.134, 5.706, 26.637], [0.731, 7.48, 23.386], [7.398, 2.213, 22.919], [2.208, 5.721, 22.927], [6.291, 5.334, 21.194], [0.843, 5.713, 21.452], [6.688, 6.824, 14.481], [0.473, 3.962, 25.535], [3.089, 2.072, 18.344], [1.839, 7.46, 27.006], [6.009, 2.161, 21.467], [8.528, 7.459, 23.211], [8.386, 9.207, 26.638], [7.088, 0.462, 27.017], [9.996, 7.463, 21.788], [5.987, 7.368, 23.245], [4.279, 3.953, 27.056], [0.472, 7.461, 25.531], [5.72, 7.459, 25.537], [5.108, 4.571, 19.532], [5.993, 0.459, 23.405], [5.984, 3.996, 23.354], [8.792, 9.198, 21.369], [3.513, 9.276, 21.319], [4.622, 0.613, 19.314], [5.438, 6.817, 19.775], [1.144, 1.859, 16.086], [0.754, 9.216, 21.4], [6.667, 3.367, 17.325], [5.67, 7.24, 14.853], [0.374, 4.503, 18.57], [6.91, 3.093, 13.411], [7.842, 7.423, 17.977], [9.925, -0.02, 18.335], [9.76, -0.641, 17.374], [5.151, 10.842, 15.171], [9.386, 0.118, 14.36], [10.195, 3.975, 19.36], [1.909, 2.689, 15.807], [7.386, 4.28, 17.37], [10.077, 0.622, 19.295], [2.38, 7.43, 19.346], [8.645, 1.868, 15.685], [5.961, 2.447, 17.284], [9.781, 7.388, 19.255], [7.881, 3.927, 13.066], [2.652, 3.527, 15.526], [8.79, 7.403, 18.627], [8.514, 0.454, 23.181], [9.017, 0.988, 15.027], [2.254, 8.493, 18.909], [0.755, 2.207, 21.445], [2.116, 9.546, 18.429], [3.841, 1.354, 18.852], [4.057, 0.719, 15.214], [3.765, 5.728, 21.58], [0.714, 0.452, 23.37], [8.799, 2.23, 21.405], [5.613, 5.596, 20.059], [6.98, 1.97, 12.641], [6.242, 10.449, 15.11]]}, "run_times": ["melt and quench of 2 cells with the learned potential PET-MAD, 64 runs (180 atoms): 2,877 to 6,051 s each on 4 vCPUs (AMD EPYC, Intel Xeon).", "r²SCAN relaxation, 117 runs (180 atoms): 285 to 1,718 s each on 16 vCPUs (AMD EPYC, Intel Xeon).", "HSE06 single point, 3 runs (180 atoms): 545 to 676 s each on 16 vCPUs (AMD EPYC).", "r²SCAN relaxation, 4 runs (180 atoms): 902 to 1,943 s each on 16 vCPUs (AMD EPYC, Intel Xeon)."]}